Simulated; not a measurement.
{"formula": "AgNi2O4", "space_group": "R-3m", "property": "a calculation that gave no result", "of": {"calculation": "magnetocrystalline anisotropy", "settings": {"functional": "r2SCAN", "self-consistent": false}}, "method": {"name": "magnetocrystalline anisotropy, for the crystal as relaxed in r²SCAN+U (U = 2.4 eV on Ni)", "program": "dft"}, "notes": ["The remaining notes are on the crystal's structure and ground state.", "r²SCAN+U can choose the wrong magnetic order, or give one to a crystal that really has none.", "With a U, an order of the d orbitals can distort a crystal far more than it really does."], "caution": "The crystal's structure or ground state is in some doubt; see the notes after the results.", "structure": {"cell": {"a": 6.025, "c": 14.41}, "sites": [["Ag", "6c", 0, 0, 0.3766], ["Ni", "3a", 0, 0, 0], ["Ni", "9d", 0.5, 0, 0.5], ["O", "6c", 0, 0, 0.2287], ["O", "18h", 0.1382, 0.8618, 0.0847]], "relaxed_in": "r²SCAN+U (U = 2.4 eV on Ni)", "starting_structure": "a calculated one from the Open Quantum Materials Database"}, "ground_state": {"method": "r²SCAN+U", "program": "dft", "energy_above_hull_meV_per_atom": 90, "magnetic_order": "ferrimagnetic"}, "notes_on_the_results": {"notes": ["The anisotropy is not settled, since the spins' response to spin–orbit coupling comes out unstable. An unstable response may be the method's fault, or the calculated collinear order may be no minimum.", "The remaining notes are on the crystal's structure and ground state.", "The crystal's relaxation began in space group Fd-3m with 14 atoms in the primitive cell, and didn't keep that symmetry.", "Another structure of this formula, one from our own calculations in space group P2/m, lies 38 meV per atom below the crystal.", "The crystal comes out as a metal with its U, which suits insulators: a U favours moments, and an order of charges or orbitals that would open a gap can be missed."]}, "run_times": {"this_calculation": ["r²SCAN single point with force-theorem magnetic anisotropy, stopped by an error, 3 runs (14 atoms, 7×7×7 k-mesh, spin-polarised): 41 to 87 s each on 16 vCPUs (AMD EPYC), summing to 2.8 min."]}}